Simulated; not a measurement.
{"formula": "AgAuZn2", "space_group": "Cm", "property": "electric field gradients and quadrupole couplings", "method": {"name": "r²SCAN", "program": "dft", "known_error": "These runs use's own PAW data, which differ from the ground state's."}, "notes": ["The gradients are for atoms at rest. Vzz is the tensor's principal value of largest size. A coupling is the size of eQVzz/h, for the isotope's tabulated quadrupole moment Q (Stone, IAEA, INDC(NDS)-0833, 2021). A site's number counts its element's sites in the structure's order.", "Spin–orbit coupling is left out, which can move the gradients at and beside Au. In our tests it moved some heavy elements' by next to nothing, and Bi's in Bi₂Se₃ by over half."], "caution": "Some of these results are doubtful; see the notes after them.", "values": {"sites": {"Ag": {"Vzz_1e21_V_per_m2": -1.92, "asymmetry": 0.13}, "Au": {"Vzz_1e21_V_per_m2": -5.85, "asymmetry": 0.02, "Vzz_axis": "towards a neighbouring Zn", "isotope": "197Au", "quadrupole_coupling_size_MHz": 77.4, "highest_NQR_line_MHz": 38.7}, "Zn1": {"Vzz_1e21_V_per_m2": -1.29, "asymmetry": 0.36, "isotope": "67Zn", "quadrupole_coupling_size_MHz": 3.8, "highest_NQR_line_MHz": 1.11}, "Zn2": {"Vzz_1e21_V_per_m2": -1.72, "asymmetry": 0.26, "isotope": "67Zn", "quadrupole_coupling_size_MHz": 5.06, "highest_NQR_line_MHz": 1.5}}}, "structure": {"cell": {"a": 9.499, "b": 3.059, "c": 4.526, "beta": 108.52}, "sites": [["Ag", "2a", 0, 0, 0], ["Au", "2a", 0.2285, 0, 0.6557], ["Zn", "2a", 0.4832, 0, 0.49], ["Zn", "2a", 0.7503, 0, 0.1719]], "relaxed_in": "r²SCAN", "starting_structure": "a calculated one from the Alexandria database"}, "ground_state": {"method": "r²SCAN", "program": "dft", "energy_above_hull_meV_per_atom": 26, "magnetic_order": "none"}, "notes_on_the_results": {"notes": ["By Löwdin's projections in the DFT code, Au's d orbitals hold 9.78 electrons, and dxy + dx²−y² − (dxz + dyz)/2 − dz² is +0.01, with z along the axis of Vzz. These counts move charge from anions to cations, so they compare only between sites with like neighbours, and to about 0.03 electron. A positive imbalance makes Vzz more positive, but uneven p orbitals, which aren't counted, often outweigh it.", "The gradient at Au is less sure than the known error says. Those of linear gold(I) were 11 to 38% too small, and those of square-planar gold(III) up to 1.9 mm/s off, most of all where the measured one is near zero.", "At Ag, Zn1 and Zn2, a coarser mesh of k-points may change the gradient by up to a quarter, or by 0.04 × 10²¹ V/m² where it is small.", "The remaining notes are on the crystal's structure and ground state.", "Started from a learned potential's guess instead, DFT relaxes the crystal into another form, with space group I-4m2 and 15.60 Å³ per atom, which is 14 meV per atom lower.", "The crystal lies 26 meV per atom above another structure of this formula, a measured one (COD 2310025) in space group Fm-3m."]}, "run_times": {"this_property": ["r²SCAN single point with electric field gradients (4 atoms, 18,000 k-points): 98 s on 16 vCPUs (Intel Xeon).", "r²SCAN single point with electric field gradients on a coarser k-mesh as a check (4 atoms, 7,776 k-points): 2.9 min on 4 vCPUs (Intel Xeon).", "r²SCAN single point (4 atoms, 3,456 k-points): 39 s on 16 vCPUs (Intel Xeon).", "Together these used 48 vCPU-minutes."]}}